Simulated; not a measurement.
{"material": "Co(0001) on MgO(110) (rock salt structure)", "family": "metal films on oxides and halides", "design": {"metal": "Co(0001)", "substrate": "MgO(110)"}, "interface": "Co(0001) on MgO(110) (rock salt structure)", "metal_structure": "hcp", "model": "A clean film on a clean face, at 0 K. It is strained to a common cell with at least six of its atoms to a layer, and never to a smaller one or a multiple of that, even where the two lattices match, so it usually meets the face at many different sites. The work of adhesion is the work to part them, or twice the metal's surface energy if that is less. The contact angle follows from it by the Young–Dupré equation.", "method": "r²SCAN+rVV10 with PAW at 450 eV, in the DFT code. The learned potential PET-MAD searched for the face's reconstruction and the film's placing, and DFT relaxed the lowest that it found, with the ceramic's lower half held and the film's outer layers rigid. There is no dipole correction. Each material's crystal and surface energy, and an insulator's band edges, were calculated once beforehand, and aren't among this design's timed runs.", "check_against_measurements": {"summary": "The work of adhesion was compared with published wetting, mostly read at second hand (Harding 1970, Ogino 1973, Li 1992, Gladkikh 2015, and others). Nearly all is of liquid drops, whose works were divided by 0.78, the median ratio of the liquids' measured tensions to the calculated surface energies. On 46 pairs, changes were 0.73 J/m² off, against 0.84 for predicting none, but changes of substrate alone were no better than predicting none, and Fe, Co and Ni on silica came out about 1 J/m² too low. So the least change is supported only for a change of metal. A single contact angle, fitted to all pairs, does better, at 0.60. Pairs that reacted in the laboratory were left out, though some are allowed here, such as Ti on MgO. The angle was not scored, and the height and the barrier are unchecked. Three pairs that were found later, on Y₂O₃ and BaTiO₃, were missed by 0.4 to 0.6 J/m², and leave those figures nearly as they are. Only 16 of the listed crystals were compared, so the rest are unchecked, as are films of Sb, Bi and compounds.", "properties": {"work of adhesion": {"bar": "missed, with an error in a change of 0.73 J/m² where at most 0.45 was allowed, and 73% of signs right where 80% were needed", "least_change_taken_as_resolved": "0.8 J/m²"}}, "failed": {"a work of adhesion's change between two substrates": "an error in a change of 0.68 J/m², against a bar of 0.45 and 0.60 for predicting no change"}}, "warnings": ["The pair was screened for reactions by a potential with no spin, which can miss this metal's."], "work_of_adhesion_J_per_m2": 1.86, "work_to_part_J_per_m2": 1.86, "work_to_part_before_sides_relax_J_per_m2": 2.39, "work_to_part_by_PET_MAD_J_per_m2": 1.91, "given_back_as_sides_relax_J_per_m2": {"film": 0.48, "ceramic": 0.05}, "contact_angle_degrees": 106, "metal_surface_energy_J_per_m2": 2.55, "ceramic_surface_energy_mean_of_both_faces_J_per_m2": 2.67, "first_layer_above_highest_ceramic_atom_angstrom": 2.16, "first_layer_to_nearest_ceramic_atom": {"Co–O": {"least_angstrom": 1.98, "mean_angstrom": 2.63, "film_atoms": 12, "film_atoms_near_the_least": 4, "near_means_within_angstrom": 0.35}, "Co–Mg": {"least_angstrom": 2.53, "mean_angstrom": 2.71, "film_atoms": 12, "film_atoms_near_the_least": 10, "near_means_within_angstrom": 0.35}}, "in_the_top_angstrom_of_a_cell_of_the_bare_face": "1 O and 1 Mg", "area_angstrom2": 62.2, "film_principal_strains": [0.003, -0.0172], "angle_as_laid_between_film_shortest_in_plane_bond_and_face_shortest_repeat_degrees": 25.2, "k_mesh": [4, 3, 1], "electron_barrier_with_HSE06_edges_eV": 2.95, "ceramic_HSE06_gap_on_its_mesh_eV": 6.61, "barrier_range_over_the_middle_atoms_eV": 0.29, "barrier_definition": "The bulk's HSE06 conduction edge, lined up on the electrostatic potential at the slab's middle atoms, less the slab's r²SCAN+rVV10 Fermi level. The range is the span of those atoms' line-ups. That span is between single sites of a thin, relaxed slab, and isn't the mean's error. In 173 test designs the innermost atoms alone moved the mean by at most about 0.25 eV.", "bulk_HSE06_and_r2SCAN_edges_seconds_on_16_CPUs": 3, "structure_relaxed_by_PET_MAD": {"cell_angstrom": [[-5.933, 4.195, 0.0], [-2.966, -8.39, 0.0], [0.0, 0.0, 26.373]], "elements": ["O", "O", "O", "O", "O", "Mg", "Mg", "Mg", "Mg", "Mg", "O", "O", "O", "O", "O", "Mg", "Mg", "Mg", "Mg", "Mg", "O", "O", "O", "O", "O", "Mg", "Mg", "Mg", "Mg", "Mg", "O", "O", "O", "O", "O", "Mg", "Mg", "Mg", "Mg", "Mg", "O", "O", "O", "O", "O", "Mg", "Mg", "Mg", "Mg", "Mg", "O", "O", "O", "O", "O", "Mg", "Mg", "Mg", "Mg", "Mg", "Co", "Co", "Co", "Co", "Co", "Co", "Co", "Co", "Co", "Co", "Co", "Co", "Co", "Co", "Co", "Co", "Co", "Co", "Co", "Co", "Co", "Co", "Co", "Co", "Co", "Co", "Co", "Co", "Co", "Co", "Co", "Co", "Co", "Co", "Co", "Co", "Co", "Co", "Co", "Co", "Co", "Co", "Co", "Co", "Co", "Co", "Co", "Co"], "positions_angstrom": [[-5.936, -2.095, 5.5], [-5.936, 2.1, 5.5], [-2.969, -2.095, 5.5], [-5.936, -6.29, 5.5], [-2.969, -6.29, 5.5], [-5.935, -4.196, 5.569], [-5.935, -0.0, 5.569], [-2.969, -4.196, 5.569], [-2.969, -0.0, 5.569], [-0.002, -0.0, 5.569], [-4.452, -4.195, 6.916], [-4.452, 0.0, 6.916], [-1.485, -4.195, 6.916], [-1.485, 0.0, 6.916], [-7.418, -4.195, 6.916], [-4.451, -2.098, 6.87], [-4.451, 2.097, 6.87], [-1.484, -2.098, 6.87], [-4.451, -6.293, 6.87], [-7.417, -2.098, 6.87], [-5.933, -2.098, 8.44], [-5.933, 2.098, 8.44], [-2.966, -2.098, 8.44], [-2.966, 2.098, 8.44], [-2.966, -6.293, 8.44], [-5.933, -4.195, 8.44], [-5.933, -0.0, 8.44], [-2.966, -4.195, 8.44], [-2.966, -0.0, 8.44], [0.0, 0.0, 8.44], [-4.453, -4.198, 9.913], [-4.449, 0.002, 9.915], [-1.482, -4.196, 9.91], [-1.485, 0.005, 9.914], [-7.409, -4.197, 9.909], [-4.453, -2.097, 9.884], [-4.448, 2.098, 9.888], [-1.481, -2.092, 9.873], [-4.448, -6.294, 9.892], [-7.414, -2.105, 9.887], [-5.935, -2.1, 11.396], [-5.915, 2.104, 11.373], [-2.981, -2.087, 11.37], [-2.966, 2.082, 11.426], [-2.963, -6.289, 11.4], [-5.924, -4.2, 11.46], [-5.934, 0.012, 11.438], [-2.951, -4.194, 11.428], [-2.986, -0.012, 11.463], [0.001, 0.002, 11.43], [-4.379, -4.215, 12.827], [-4.52, -0.032, 12.872], [-1.473, -4.104, 12.84], [-1.466, -0.067, 12.847], [-7.442, -4.164, 12.81], [-4.446, -2.134, 12.8], [-4.451, 2.114, 12.826], [-1.49, -2.083, 12.737], [-4.446, -6.312, 12.827], [-7.404, -2.074, 12.802], [-1.161, -0.607, 14.793], [-3.155, 0.666, 15.037], [-3.354, -1.89, 15.098], [-3.794, -4.293, 14.747], [-3.845, -6.703, 15.18], [-5.232, 2.01, 15.148], [-5.213, -0.396, 14.754], [-5.642, -2.823, 15.082], [-5.91, -5.389, 15.085], [-7.364, 0.72, 14.798], [-7.614, -1.548, 15.179], [-7.773, -3.969, 14.736], [-1.792, 0.472, 16.93], [-3.738, 1.892, 16.944], [-3.991, -0.549, 16.912], [-4.21, -3.004, 16.926], [-4.47, -5.39, 16.941], [-5.732, 3.379, 16.881], [-6.005, 0.774, 16.889], [-6.153, -1.576, 16.933], [-6.485, -4.03, 16.927], [-1.89, -1.95, 16.843], [-2.3, -4.338, 16.89], [-8.398, -2.658, 16.984], [-1.184, -0.782, 18.869], [-3.162, 0.617, 18.869], [-3.409, -1.83, 18.869], [-3.656, -4.278, 18.869], [-3.904, -6.725, 18.869], [-5.14, 2.015, 18.869], [-5.387, -0.432, 18.869], [-5.634, -2.879, 18.869], [-5.881, -5.326, 18.869], [-7.365, 0.966, 18.869], [-7.612, -1.481, 18.869], [-7.859, -3.928, 18.869], [-1.761, 0.5, 20.873], [-3.739, 1.899, 20.873], [-3.986, -0.549, 20.873], [-4.233, -2.996, 20.873], [-4.48, -5.443, 20.873], [-5.717, 3.297, 20.873], [-5.964, 0.85, 20.873], [-6.211, -1.597, 20.873], [-6.458, -4.045, 20.873], [-2.009, -1.947, 20.873], [-2.256, -4.394, 20.873], [-8.436, -2.646, 20.873]]}, "structure_relaxed_by_DFT": {"cell_angstrom": [[-5.933, 4.195, 0.0], [-2.966, -8.39, 0.0], [0.0, 0.0, 26.373]], "elements": ["O", "O", "O", "O", "O", "Mg", "Mg", "Mg", "Mg", "Mg", "O", "O", "O", "O", "O", "Mg", "Mg", "Mg", "Mg", "Mg", "O", "O", "O", "O", "O", "Mg", "Mg", "Mg", "Mg", "Mg", "O", "O", "O", "O", "O", "Mg", "Mg", "Mg", "Mg", "Mg", "O", "O", "O", "O", "O", "Mg", "Mg", "Mg", "Mg", "Mg", "O", "O", "O", "O", "O", "Mg", "Mg", "Mg", "Mg", "Mg", "Co", "Co", "Co", "Co", "Co", "Co", "Co", "Co", "Co", "Co", "Co", "Co", "Co", "Co", "Co", "Co", "Co", "Co", "Co", "Co", "Co", "Co", "Co", "Co", "Co", "Co", "Co", "Co", "Co", "Co", "Co", "Co", "Co", "Co", "Co", "Co", "Co", "Co", "Co", "Co", "Co", "Co", "Co", "Co", "Co", "Co", "Co", "Co"], "positions_angstrom": [[-5.936, -2.095, 5.5], [-5.936, 2.1, 5.5], [-2.969, -2.095, 5.5], [-5.936, -6.29, 5.5], [-2.969, -6.29, 5.5], [-5.935, -4.196, 5.569], [-5.935, -0.0, 5.569], [-2.969, -4.196, 5.569], [-2.969, -0.0, 5.569], [-0.002, -0.0, 5.569], [-4.452, -4.195, 6.916], [-4.452, 0.0, 6.916], [-1.485, -4.195, 6.916], [-1.485, 0.0, 6.916], [-7.418, -4.195, 6.916], [-4.451, -2.098, 6.87], [-4.451, 2.097, 6.87], [-1.484, -2.098, 6.87], [-4.451, -6.293, 6.87], [-7.417, -2.098, 6.87], [-5.933, -2.098, 8.44], [-5.933, 2.098, 8.44], [-2.966, -2.098, 8.44], [-2.966, 2.098, 8.44], [-2.966, -6.293, 8.44], [-5.933, -4.195, 8.44], [-5.933, 0.0, 8.44], [-2.966, -4.195, 8.44], [-2.966, 0.0, 8.44], [0.0, 0.0, 8.44], [-4.449, -4.2, 9.901], [-4.447, -0.004, 9.912], [-1.479, -4.197, 9.912], [-1.485, 0.001, 9.904], [-7.414, -4.197, 9.904], [-4.448, -2.106, 9.881], [-4.447, 2.097, 9.883], [-1.483, -2.094, 9.873], [-4.45, -6.293, 9.884], [-7.414, -2.103, 9.879], [-5.925, -2.099, 11.393], [-5.92, 2.093, 11.384], [-2.969, -2.11, 11.391], [-2.973, 2.09, 11.412], [-2.959, -6.291, 11.397], [-5.937, -4.201, 11.427], [-5.918, 0.001, 11.415], [-2.946, -4.206, 11.421], [-2.979, -0.008, 11.445], [-0.007, 0.001, 11.418], [-4.426, -4.218, 12.78], [-4.477, -0.001, 12.871], [-1.429, -4.175, 12.874], [-1.491, -0.043, 12.807], [-7.44, -4.18, 12.816], [-4.442, -2.129, 12.796], [-4.458, 2.125, 12.81], [-1.467, -2.1, 12.743], [-4.451, -6.326, 12.796], [-7.398, -2.096, 12.787], [-1.522, -0.638, 14.874], [-3.592, 0.68, 15.027], [-3.64, -1.784, 15.267], [-4.1, -4.228, 14.734], [-4.182, -6.705, 15.28], [-5.581, 2.115, 15.227], [-5.74, -0.378, 14.596], [-5.942, -2.731, 15.2], [-6.214, -5.329, 15.195], [-7.724, 0.916, 15.022], [-8.023, -1.448, 15.242], [-8.082, -3.878, 14.782], [-2.178, 0.548, 17.053], [-4.104, 1.982, 17.114], [-4.383, -0.458, 17.044], [-4.58, -2.949, 17.092], [-4.826, -5.34, 17.085], [-6.093, 3.439, 17.035], [-6.337, 0.893, 17.035], [-6.545, -1.48, 17.074], [-6.846, -3.956, 17.058], [-2.304, -1.86, 17.101], [-2.649, -4.294, 17.066], [-8.77, -2.586, 17.133], [-1.561, -0.721, 19.127], [-3.538, 0.677, 19.127], [-3.786, -1.77, 19.127], [-4.033, -4.217, 19.127], [-4.28, -6.664, 19.127], [-5.516, 2.076, 19.127], [-5.763, -0.372, 19.127], [-6.01, -2.819, 19.127], [-6.258, -5.266, 19.127], [-7.741, 1.027, 19.127], [-7.988, -1.42, 19.127], [-8.235, -3.868, 19.127], [-2.138, 0.561, 21.131], [-4.115, 1.959, 21.131], [-4.362, -0.488, 21.131], [-4.61, -2.935, 21.131], [-4.857, -5.383, 21.131], [-6.093, 3.358, 21.131], [-6.34, 0.91, 21.131], [-6.587, -1.537, 21.131], [-6.834, -3.984, 21.131], [-2.385, -1.887, 21.131], [-2.632, -4.334, 21.131], [-8.812, -2.586, 21.131]]}, "run_times": ["search of a film's placings with PET-MAD (108 atoms): 252 s on 16 vCPUs (AMD EPYC).", "r²SCAN+rVV10 relaxation of a slab (108 atoms): 1,016 s on 60 vCPUs (AMD EPYC).", "r²SCAN+rVV10 relaxation of a slab, 4 runs (48 to 60 atoms): 33 to 3,811 s each on 16 vCPUs (AMD EPYC, Intel Xeon).", "r²SCAN+rVV10 levels of a slab (108 atoms): 91 s on 60 vCPUs (Intel Xeon)."]}